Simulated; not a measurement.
{"formula": "CdS", "space_group": "P6_3mc", "property": "a dopant's or impurity's charge states, levels and formation energy", "of": {"defect": "Sc on Cd's site"}, "series": ["Guests on Cd's site in CdS (P6_3mc)", "Sc on Cd's site in different crystals"], "results": {"r²SCAN+rVV10": {"method": {"name": "r²SCAN+rVV10 supercell at one k-point, searched from several starting structures in PBEsol, corrected for its size, and set against HSE06's band edges, with the energies of the states that are stable or nearly so from a larger supercell of 96 atoms", "program": "VASP 6.6.1 for the supercells and the alignment of the band edges, and our DFT code for the host's permittivities, gap in HSE06 and competing phases, with our own scripts for the search, the relaxations and the size correction", "known_error": "As it's run here, 16 levels of single donors were 0.12 eV from measured ones on average, or 39% of their mean depth. It gave no value for 4 more, which may be the harder ones. The tests of the method as it's run here weren't blind: the calculation, and our rules for which values count, were refined after results on those cases had been seen, though nothing was fitted to them. With earlier builds and no larger supercell, a blind test missed our pass mark on 20 donors, whose depths were 0.15 eV from measured ones on average (75% of the mean depth). Formation energies were checked only for 8 interstitial 3d metals in Si, and were 0.43 eV (16%) from measured ones on average, and mostly too low.", "formation_energies": "They are VASP's, all lowered by 0.01 eV, which is our DFT code's difference from it on single points at a charge of +1, each with its own elements. That is because VASP's PAW files here are lighter."}, "values": {"host_band_gap_in_HSE06_eV": 2.23, "stable_charges": [1, 0], "transition_levels": [{"charges": "+1/0", "rests_on": "a hydrogen-like model with r²SCAN's band mass", "above_valence_band_eV": 2.2, "below_conduction_band_eV": 0.03, "kind": "shallow donor"}], "formation_energy_with_fermi_level_at_valence_band_top_eV": {"+1": -0.97, "0": 1.23}, "formation_energy_with_fermi_level_in_mid_gap_eV": 0.15, "growth_for_these_energies": {"favours_the_defect": "most", "chemical_potentials_from_elements_at_0_K_eV": {"Sc": -3.26, "Cd": 0.0}, "in_equilibrium_with": ["elemental Cd", "solid CdSc₂S₄ from the Materials Project"]}}, "bader_charges": {"method": "Bader's partition of r²SCAN+rVV10's density in our DFT code, on VASP's structures and spins, in units of e. They are usually much smaller than formal charges.", "by_the_cell's_charge": {"+1": {"guest": 1.87, "atom_that_it_replaces": 0.94, "nearest_neighbours": [{"element": "S", "count": 4, "mean_charge": -1.06, "in_the_perfect_crystal": -0.94}]}}}, "second_code": {"method": "Our DFT code repeated the stable states in r²SCAN+rVV10 as single points on VASP's structures and spins, with its own PAW files and its own energies of the elements. It then searched each for a lower electronic state, with the spin free and the atoms held. The structures, the band edges, any change in a larger supercell and any hydrogen-like estimate are taken from the first calculation, so those aren't checked.", "formation_energy_from_the_elements_in_mid_gap": {"VASP_eV": -3.11, "dft_eV": -3.12, "difference_as_percent": -0.3}, "search_by_charge": {"+1": "It found no state more than 0.05 eV lower."}}}, "HSE06": {"method": {"name": "HSE06 supercell at one k-point, with the atoms relaxed from where r²SCAN+rVV10 left them after a search in PBEsol, and corrected for its size, with r²SCAN+rVV10's changes of energy in a larger supercell of 96 atoms", "program": "Our DFT code, after the semilocal runs in VASP 6.6.1, with our own scripts for the search, the relaxations and the size correction", "known_error": "As it's run here, 19 levels of single donors were 0.10 eV from measured ones on average, or 32% of their mean depth. It gave no value for 1 more, which may be the harder ones. The tests of the method as it's run here weren't blind: the calculation, and our rules for which values count, were refined after results on those cases had been seen, though nothing was fitted to them. With an earlier build of VASP, no larger supercell and the atoms held, a blind test missed our pass mark on 20 donors, whose depths were 0.13 eV from measured ones on average (59% of the mean depth)."}, "values": {"host_band_gap_eV": 2.23, "stable_charges": [1, 0], "transition_levels": [{"charges": "+1/0", "rests_on": "a hydrogen-like model with r²SCAN's band mass", "above_valence_band_eV": 2.2, "below_conduction_band_eV": 0.03, "kind": "shallow donor"}]}}, "DD-RSH-CAM": {"method": {"name": "DD-RSH-CAM supercell at one k-point, with the atoms relaxed from where r²SCAN+rVV10 left them after a search in PBEsol, and corrected for its size, with r²SCAN+rVV10's changes of energy in a larger supercell of 96 atoms", "program": "Our DFT code, after the semilocal runs in VASP 6.6.1, with our own scripts for the search, the relaxations and the size correction", "known_error": "As it's run here, 20 levels of single donors were 0.15 eV from measured ones on average, or 50% of their mean depth, and mostly too deep. The tests of the method as it's run here weren't blind: the calculation, and our rules for which values count, were refined after results on those cases had been seen, though nothing was fitted to them. With an earlier build of VASP, no larger supercell and the atoms held, a blind test missed our pass mark on 17 donors, whose depths were 0.19 eV from measured ones on average (79% of the mean depth)."}, "values": {"host_band_gap_eV": 2.81, "stable_charges": [1, 0], "transition_levels": [{"charges": "+1/0", "rests_on": "a hydrogen-like model with r²SCAN's band mass", "above_valence_band_eV": 2.78, "below_conduction_band_eV": 0.03, "kind": "shallow donor"}]}}}, "agreement": "The functionals r²SCAN+rVV10, HSE06 and DD-RSH-CAM agree that this defect can turn positive (a donor level), and that it is stable at a charge of +1 and 0. A level counts here however deep it is, and needn't dope the crystal. The one level that can be compared is (+1/0): r²SCAN+rVV10, HSE06 and DD-RSH-CAM make it shallow by the same hydrogen-like model, and differ by under 1% of the gap. These results aren't independent: the hybrids start from r²SCAN+rVV10's structures and spins, or from each other's, and try no other charge, and r²SCAN+rVV10 takes HSE06's band edges.", "formation_energy_from_the_elements_in_mid_gap": {"about": "The guest comes from its element at 0 K, and any atom that it replaces returns to its own, so no compound limits their chemical potentials. The Fermi level is in the middle of HSE06's gap, and each method has its own lowest charge there. The elements have r²SCAN's structures and magnetic orders in each method, but for weak moments and moves worth under 0.05 eV, and any change that r²SCAN found in a larger supercell is added in each. Unless it's noted otherwise, the r²SCAN and rev-vdW-DF2 values are VASP's, shifted by our DFT code's difference from it on single points in r²SCAN. The HSE06 value comes from the same code and supercells as its levels, with no dispersion forces. The rev-vdW-DF2 value comes from single points in VASP on r²SCAN's structures and spins, at each charge within 0.5 eV of the lowest in r²SCAN. HSE06's and rev-vdW-DF2's formation energies haven't been checked against measurements. HSE06's value rests on elemental Sc, and a hybrid is poorly suited to a metal with partly filled d bands.", "r²SCAN+rVV10": {"program": "VASP, shifted towards our DFT code", "charge": 1, "energy_eV": -3.12}, "HSE06": {"program": "our DFT code", "charge": 1, "energy_eV": -3.17, "by_charge_with_fermi_level_at_valence_band_top_eV": {"+1": -4.29}}, "rev-vdW-DF2": {"program": "VASP, shifted towards our DFT code", "charge": 1, "energy_eV": -2.97}, "agreement": {"on_the_sign": "they agree", "spread_eV": 0.2, "spread_as_percent_of_the_mean_size": 6}}, "explaining_quantities": {"about": "These are for the first supercell, and the charges that came out stable, except those whose energy is only an estimate. Each functional relaxes from the last one's structure, and stops once it's predicted to gain under 8 meV more (16 in r²SCAN, after its first step), so distances may be a few hundredths of an Å off its own minimum, or still the last one's. One k-point can split bonds that should be equal, by as much as 6% for a soft centre in a narrow gap, and so a splitting of that size doesn't show a real distortion. A guest's move off its site may be false too. Orbitals are Kohn–Sham ones at the supercell's one k-point, which misses the band edges, and count from that functional's own valence-band top with no correction for the cell's charge, so they aren't transition levels. The nearest atoms needn't all be bonded.", "host_band_edges_on_r²SCAN+rVV10's_structure_with_the_mean_potentials_aligned": {"r²SCAN+rVV10": {"valence_band_top_eV": 0.0, "conduction_band_bottom_eV": 1.6}, "HSE06": {"valence_band_top_eV": -0.38, "conduction_band_bottom_eV": 1.85}}, "host_static_permittivity_in_r²SCAN_principal_values": [8.5, 8.5, 9.1], "r²SCAN+rVV10": {"moments_and_shares": "within VASP's atomic spheres", "nearest_atoms_of_the_replaced_atom_Å": {"S": [2.53, 2.53, 2.53, 2.54]}, "by_charge": {"+1": {"no_atom_moved_in_this_functional": true, "nearest_atoms_Å": {"S": [2.46, 2.46, 2.46, 2.46]}, "guest_off_its_site_Å": 0.02, "largest_move_of_a_host_atom_Å": 0.09, "the_cell's_moment_μB": 0, "highest_filled_orbital": {"eV": -0.28, "percent_on_the_guest": 1}, "lowest_empty_orbital": {"eV": 2.44, "percent_on_the_guest": 10}}}}, "HSE06": {"moments_and_shares": "Hirshfeld's and Voronoi's, in our DFT code", "nearest_atoms_of_the_replaced_atom_Å": {"S": [2.53, 2.53, 2.53, 2.54]}, "by_charge": {"+1": {"no_atom_moved_in_this_functional": true, "nearest_atoms_Å": {"S": [2.46, 2.46, 2.46, 2.46]}, "guest_off_its_site_Å": 0.02, "largest_move_of_a_host_atom_Å": 0.09, "the_cell's_moment_μB": 0, "highest_filled_orbital": {"eV": -0.29, "percent_on_the_guest": 1}, "lowest_empty_orbital": {"eV": 3.09, "percent_on_the_guest": 4}}}}, "DD-RSH-CAM": {"moments_and_shares": "Hirshfeld's and Voronoi's, in our DFT code", "nearest_atoms_of_the_replaced_atom_Å": {"S": [2.53, 2.53, 2.53, 2.54]}, "by_charge": {"+1": {"no_atom_moved_in_this_functional": true, "nearest_atoms_Å": {"S": [2.46, 2.46, 2.46, 2.46]}, "guest_off_its_site_Å": 0.02, "largest_move_of_a_host_atom_Å": 0.09, "the_cell's_moment_μB": 0, "highest_filled_orbital": {"eV": -0.3, "percent_on_the_guest": 0}, "lowest_empty_orbital": {"eV": 3.72, "percent_on_the_guest": 3}}}}}, "structure": {"host": {"relaxed_in": "r²SCAN+rVV10", "relaxed_by": "our DFT code", "cell": {"a": 4.144, "c": 6.736}, "sites": [["Cd", "2b", "1/3", "2/3", 0], ["S", "2b", "1/3", "2/3", 0.3768]], "starting_structure": "a measured one from the Crystallography Open Database"}, "defect_in_r²SCAN+rVV10": {"supercell_vectors_Å": [[8.287, 0.0, -6.736], [-4.144, 7.177, -6.736], [4.144, 7.177, 6.736]], "the_16_nearest_atoms_from_the_guest_by_charge_Å": {"+1": [["S", 0.0, 2.33, -0.79], ["S", 0.02, 0.01, 2.46], ["S", -2.02, -1.16, -0.79], ["S", 2.02, -1.17, -0.79], ["Cd", -2.06, -1.19, -3.38], ["Cd", -2.07, -1.2, 3.38], ["Cd", 0.02, 2.4, -3.38], ["Cd", 2.09, -1.2, -3.38], ["Cd", 0.01, 2.42, 3.38], ["Cd", 2.12, -1.2, 3.38], ["Cd", -4.17, 0.01, 0.03], ["Cd", 2.1, 3.6, 0.03], ["Cd", 4.17, 0.02, 0.02], ["Cd", -2.07, -3.62, 0.02], ["Cd", -2.1, 3.6, 0.02], ["Cd", 2.07, -3.62, 0.03]]}}}, "notes": {"on all the methods": ["Charges from +1 to −1 were calculated, in a supercell of 48 atoms whose images lie 10.7 Å apart. There, at one mean-value k-point, away from Γ, VASP relaxed 16 defect structures with PBEsol, and then, with r²SCAN+rVV10, the best at each charge that the defect held. A relaxation stops, often at its first step in the second functional, once it is predicted to gain under 4 meV more in the first or 8 meV in the second (16 after its first step), and that gain is counted. One that runs out of steps may have up to 50 meV left. The size correction (after Kumagai and Oba) uses a static permittivity of 8.5 to 9.1 by axis. Of the structures in PBEsol, 4 began from random distortions, at a charge of +1. Where PBEsol left other forms near the best there, the lowest few were relaxed in r²SCAN+rVV10 too. Last, one in PBEsol began from the best structure of a nearby charge. That stage found no clearly lower state that is counted.", "At a charge of +1, it has 4 S at 2.46 Å, where Cd had 4 S at 2.53 Å.", "Only the nearest neighbours are listed, so longer bonds may be left out.", "Every value leaves out spin–orbit coupling, which in r²SCAN+rVV10 hardly changes the host's gap.", "The host was relaxed with its symmetry kept. On a coarser k-mesh that both codes took, VASP's gap with the supercell's PAW files differs from our DFT code's in HSE06 by −0.007 eV (−0.3%), and in DD-RSH-CAM by +0.011 eV (+0.4%).", "DD-RSH-CAM's share of exact exchange comes from the electronic permittivity in r²SCAN, and wasn't made self-consistent. Fitted to the screening in the random-phase approximation on r²SCAN's bands, its inverse range is 1.25 Å⁻¹.", "The search can still miss a lower structure. In 91 settled defects of a random sample, twelve further random starting structures at each charge that they held lowered the least energy at some Fermi level by over 0.1 eV in 11, in r²SCAN's first supercell. The median of those falls was 0.4 eV (17% of the gap), and the largest 1.9 eV. Counting unstable charges too, 27 of 424 states fell by over 0.1 eV. This record's values include no such further random structures.", "To scale any error here, 0.1 eV is 4.5% of this crystal's gap in HSE06. The tests and other runs of ours that the methods' notes cite mostly used earlier builds of the programs."], "on r²SCAN+rVV10": ["Aligned by the mean electrostatic potential, HSE06's valence-band top lies 0.38 eV below r²SCAN+rVV10's, and its conduction-band bottom 0.26 eV above r²SCAN+rVV10's, whose gap is 1.60 eV with the supercell's settings. Unless it is said below, a deep level stays put while those edges move, so its depth changes by that edge's shift.", "With r²SCAN+rVV10, VASP also relaxed the states that are stable or nearly so in a larger supercell, of 96 atoms whose images lie 13.5 Å apart, and corrected them likewise. That changed their energies by 0.00 eV at +1. The results include those changes, while the structures are the first cell's. Any other charge takes the change of the nearest one that was repeated. Counting from the valence-band top, the first cell alone gave (+1/0) shallow, about 0.03 eV from the conduction-band bottom by a hydrogen-like model.", "The level (+1/0) is shallow: no deeper state of its electron was found by a search that began in PBEsol, and a hydrogen-like model with a calculated band mass of 0.17 free-electron masses binds it by roughly 0.03 eV.", "Where Sc has a partly filled d or f shell, its levels are less sure, since r²SCAN misplaces such a shell. At a charge of −1 the extra electrons spread widely from each of the search's usual starting structures that settled in PBEsol, whose conduction band lies too low. So four distorted starting structures were relaxed again at a k-point where that band lies 0.78 eV higher. The lowest structure that kept those electrons localised was relaxed in r²SCAN+rVV10 at the usual k-point, and kept them there too.", "With the Fermi level at the valence-band top, the formation energy is 5.02 eV at a charge of −1. By these runs that charge is never stable, and in a larger cell the defect may not keep it.", "With the Fermi level less than 0.97 eV above the valence-band top its energy is below zero, so it would form until it had pushed the Fermi level back.", "The chemical potentials rest on energies at 0 K in r²SCAN+rVV10, by our DFT code, of the elements, the host and any competing phases, each relaxed within its symmetry and searched for lower magnetic states in small cells. Those phases were picked from lists of known and predicted crystals by earlier calculations and learned potentials' estimates, so one may have been missed. Unmeasured cells that seem to be only the host with a little of the guest weren't counted."], "on HSE06": ["Our DFT code then relaxed the perfect cell and three of the defect's structures in HSE06, on the same lattice but without dispersion forces. The perfect cell's atoms hardly moved. The valence-band top and the gap of 2.23 eV are HSE06's by our DFT code for the crystal's own cell, whose atoms were relaxed likewise, but on a k-mesh and with its symmetry kept. That hardly changed the gap.", "At each structure's end our DFT code searched for a lower electronic state, with the net spin free. The atoms were held in that search, so it can miss a state that is lower only once they have moved. For the states that count it found none more than 0.03 eV lower.", "With r²SCAN+rVV10, VASP also relaxed the states that are stable or nearly so in a larger supercell, of 96 atoms whose images lie 13.5 Å apart, and corrected them likewise. That changed their energies by 0.00 eV at +1. HSE06 wasn't run in that cell, and its energies at those charges are given the same changes. Any other charge takes the change of the nearest one that was repeated.", "As the Fermi level rises through the gap, the defect's charge goes from +1 to 0. (+1/0) is shallow: no deeper state of its electron was found, and a hydrogen-like model with a calculated band mass of 0.17 free-electron masses binds it by roughly 0.03 eV. No negative state was found to be stable in the gap.", "Counting from the valence-band top, the study from r²SCAN+rVV10's energies, in the same gap, has (+1/0) shallow, about 0.03 eV from the conduction-band bottom by a hydrogen-like model.", "In HSE06 some of the charge is in a band at a charge of 0, so that state is left out.", "The defect's own relaxation in HSE06 gained 0.00 eV at +1 and 0.02 eV at −1.", "Where Sc has a partly filled d or f shell, its levels are less sure, since its starting structures and spins come from semilocal functionals, and a hybrid too can misplace such a shell. At a charge of −1 the extra electrons spread widely from each of the search's usual starting structures that settled in PBEsol, whose conduction band lies too low. So four distorted starting structures were relaxed again at a k-point where that band lies 0.78 eV higher. The lowest structure that kept those electrons localised was relaxed in r²SCAN+rVV10 at the usual k-point, and kept them there too.", "These further numbers aren't settled. A state at a charge of 0 isn't counted, since some of the charge is in a band. If it is counted, then by HSE06's own states, at +1, 0 and −1, (+1/0) lies 0.61 eV inside the conduction band. The energy of so spread an electron depends on the cell. At its one k-point, the perfect crystal's lowest empty level lies 0.93 eV above the conduction-band bottom, and the electron gains up to 0.11 eV by exchange with itself.", "A shallow level's depth isn't the hybrid's own, since the model takes the mass and permittivity that the study in r²SCAN used."], "on DD-RSH-CAM": ["Our DFT code then relaxed the perfect cell and three of the defect's structures in DD-RSH-CAM, on the same lattice but without dispersion forces. The perfect cell's atoms hardly moved. The valence-band top and the gap of 2.81 eV are DD-RSH-CAM's by our DFT code for the crystal's own cell, whose atoms were relaxed likewise, but on a k-mesh and with its symmetry kept. That hardly changed the gap. DD-RSH-CAM's share of exact exchange falls from 100% at short range to 18% at long range, which is the inverse of the crystal's electronic permittivity, and is half way between at 0.4 Å.", "At each structure's end our DFT code searched for a lower electronic state, with the net spin free. The atoms were held in that search, so it can miss a state that is lower only once they have moved. For the states that count it found none more than 0.03 eV lower.", "With r²SCAN+rVV10, VASP also relaxed the states that are stable or nearly so in a larger supercell, of 96 atoms whose images lie 13.5 Å apart, and corrected them likewise. That changed their energies by 0.00 eV at +1. DD-RSH-CAM wasn't run in that cell, and its energies at those charges are given the same changes. Any other charge takes the change of the nearest one that was repeated.", "As the Fermi level rises through the gap, the defect's charge goes from +1 to 0. (+1/0) is shallow: no deeper state of its electron was found, and a hydrogen-like model with a calculated band mass of 0.17 free-electron masses binds it by roughly 0.03 eV. No negative state was found to be stable in the gap.", "Counting from the valence-band top, the study from r²SCAN+rVV10's energies, in HSE06's gap of 2.2 eV, has (+1/0) shallow, about 0.03 eV from the conduction-band bottom by a hydrogen-like model.", "In DD-RSH-CAM some of the charge is in a band at a charge of 0, so that state is left out.", "The defect's own relaxation in DD-RSH-CAM gained 0.00 eV at +1 and 0.02 eV at −1.", "Where Sc has a partly filled d or f shell, its levels are less sure, since its starting structures and spins come from semilocal functionals, and a hybrid too can misplace such a shell. At a charge of −1 the extra electrons spread widely from each of the search's usual starting structures that settled in PBEsol, whose conduction band lies too low. So four distorted starting structures were relaxed again at a k-point where that band lies 0.78 eV higher. The lowest structure that kept those electrons localised was relaxed in r²SCAN+rVV10 at the usual k-point, and kept them there too.", "These further numbers aren't settled. A state at a charge of 0 isn't counted, since some of the charge is in a band. If it is counted, then by DD-RSH-CAM's own states, at +1, 0 and −1, (+1/0) lies 0.44 eV inside the conduction band. The energy of so spread an electron depends on the cell. At its one k-point, the perfect crystal's lowest empty level lies 0.98 eV above the conduction-band bottom, and the electron gains up to 0.31 eV by exchange with itself.", "A shallow level's depth isn't the hybrid's own, since the model takes the mass and permittivity that the study in r²SCAN used."]}, "run_times": ["HSE06 single point, with a search for lower states, in our DFT code (48 atoms): 164 s on 8 vCPUs (AMD EPYC).", "HSE06 relaxation, with a search for lower states, in our DFT code, 4 runs (48 atoms): 53 to 338 s each on 8 vCPUs (AMD EPYC, Intel Xeon).", "HSE06 band edges of the host in our DFT code (4 atoms): 5 s on 16 vCPUs (AMD EPYC).", "HSE06 relaxation of the host's own cell in our DFT code (4 atoms): 7 s on 8 vCPUs (AMD EPYC).", "DD-RSH-CAM single point, with a search for lower states, in our DFT code (48 atoms): 169 s on 8 vCPUs (AMD EPYC).", "DD-RSH-CAM relaxation, with a search for lower states, in our DFT code, 4 runs (48 atoms): 79 to 631 s each on 8 vCPUs (AMD EPYC, Intel Xeon).", "DD-RSH-CAM band edges of the host in our DFT code (4 atoms): 6 s on 16 vCPUs (AMD EPYC).", "DD-RSH-CAM relaxation of the host's own cell in our DFT code (4 atoms): 24 s on 8 vCPUs (Intel Xeon).", "HSE06 single point of a reference in our DFT code, 2 runs (2 atoms): 17 to 18 s each on 8 vCPUs (AMD EPYC).", "r²SCAN+rVV10 single point, with a search for lower states, in our DFT code, 2 runs (48 atoms): 30 to 38 s each on 8 vCPUs (AMD EPYC).", "r²SCAN+rVV10 single point of a reference in our DFT code, 2 runs (2 atoms): 4 to 8 s each on 8 vCPUs (AMD EPYC)."]}